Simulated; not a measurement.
{"formula": "Hf2Pd2Au", "space_group": "Cmcm", "property": "relaxed structure and formation energy", "method": {"name": "r²SCAN", "program": "our DFT code", "known_error": "On alloys and other crystals with few anions or none in our tests, it missed measured formation enthalpies by 0.05 eV per atom and volumes by 1.5% on average. Its competing phases and elements may have used any of our builds. Put on one zero, their energies agreed within 0.13 meV per atom in nine of ten, but about one magnetic run in fifty ended in another state."}, "notes": ["A learned potential took the relaxation's first steps, and DFT finished it. No distortion of lower symmetry was looked for, except any that an order of spins or orbitals brings, so the crystal may be unstable against one.", "The values with spin–orbit coupling rest on a further run, with no atom moved. All the others leave it out. In our tests on six compounds, our DFT code and VASP differed by 0.01 eV per atom on average in the coupling's effect on the formation energy.", "The hull is built from a list of measured and predicted phases of these elements, in the same method. Most of those were relaxed by a learned potential and then loosely by DFT, which in a few left the potential's cell as it was.", "In our tests the cohesive energies of 22 transition metals missed by 0.4 eV per atom on average, and a compound carries its elements' errors in proportion.", "The states at the Fermi level are averaged over about 0.1 eV.", "The formation energy is relative to hcp Hf, fcc Pd (ferromagnetic in r²SCAN, unlike the real metal; the moments lower that metal by about 10 meV per Pd atom) and fcc Au.", "Our list of phases has no other structure of this formula, so none was compared."], "values": {"formation_energy_eV_per_atom": -0.725, "energy_above_hull_meV_per_atom": 33, "cohesive_energy_eV_per_atom": 5.59, "band_gap_eV": 0.0, "states_at_fermi_level_per_eV_per_atom": 0.5, "unenhanced_sommerfeld_coefficient_mJ_per_K2_per_mol_of_atoms": 1.19, "density_g_per_cm3": 14.24, "volume_Å3_per_atom": 17.88, "magnetic_order": "none", "formation_energy_with_spin_orbit_eV_per_atom": -0.742, "band_gap_with_spin_orbit_eV": 0.0, "states_at_fermi_level_with_spin_orbit_per_eV_per_atom": 0.5, "dimensions_of_bonding": 3, "is_polar": false, "nearest_neighbours_Å": {"Hf–Pd": 2.74, "Hf–Au": 2.87}, "neighbours": {"Hf": "5 Pd at 2.74 to 2.82 Å, 4 Au (1 at 2.87, 2 at 2.98 and 1 at 3.10 Å) and 5 Hf (1 at 3.37, 2 at 3.38 and 2 at 3.56 Å)", "Pd": "5 Hf at 2.74 to 2.82 Å, 4 Pd (2 at 2.90 and 2 at 2.92 Å) and 1 Au at 2.94 Å", "Au": "8 Hf (2 at 2.87, 4 at 2.98 and 2 at 3.10 Å), 2 Pd at 2.94 Å and 2 Au at 3.20 Å [distorted anticuboctahedron]"}, "lowest_mixture_of_other_formulas": [{"formula": "HfPdAu", "space_group": "I4mm", "share_of_atoms": 0.6, "formation_energy_eV_per_atom": -0.807, "structure_is_from": "OQMD"}, {"formula": "HfPd", "space_group": "Cmcm", "share_of_atoms": 0.4, "formation_energy_eV_per_atom": -0.684, "structure_is_from": "the Materials Project"}], "energy_above_that_mixture_meV_per_atom": 33}, "structure": {"cell": {"a": 14.872, "b": 4.927, "c": 4.881}, "sites": [["Hf", "8g", 0.1132, 0.2372, 0.25], ["Pd", "8g", 0.1975, 0.7317, 0.25], ["Au", "4c", 0, 0.71, 0.25]], "relaxed_in": "r²SCAN", "before_relaxation": {"source": "a calculated one, made by putting other elements into a structure from the Materials Project or the Crystallography Open Database and relaxing it with the learned potential PET-OMat", "space_group": "Cmcm", "cell": {"a": 14.904, "b": 4.935, "c": 4.94}, "sites": [["Hf", "8g", 0.113, 0.2452, 0.25], ["Pd", "8g", 0.1975, 0.7439, 0.25], ["Au", "4c", 0, 0.7354, 0.25]]}}, "notes_on_the_results": {"notes": ["No lower state came from starting with parallel or opposed spins."]}, "run_times": {"relaxation_and_ground_state": ["The learned potential PET-MAD, first guess at the structure, which DFT may not use (10 atoms): 21 s on 4 vCPUs (Intel Xeon).", "Our DFT code, r²SCAN single point, 9 runs (10 atoms): from 14 s (200 k-points, light settings) to 45 s (200 k-points, spin-polarised, light settings) on 4 vCPUs (AMD EPYC), summing to 4.2 min.", "Our DFT code, r²SCAN single point, 3 runs (spin-polarised, light settings): from 12 s (10 atoms, 200 k-points) to 26 s (20 atoms, 96 k-points) on 16 vCPUs (AMD EPYC), summing to 62 s.", "Our DFT code, r²SCAN relaxation (10 atoms, 216 k-points, 7 steps): 20 s on 16 vCPUs (AMD EPYC).", "Our DFT code, r²SCAN single point with band energies (10 atoms, 240 k-points, bands at 238 k-points): 16 s on 16 vCPUs (AMD EPYC).", "Our DFT code, r²SCAN single point with density of states (10 atoms, 100 k-points, 800-point k-mesh for the density of states): 14 s on 16 vCPUs (AMD EPYC).", "Our DFT code, r²SCAN+SOC single point with density of states (10 atoms, 100 k-points, 800-point k-mesh for the density of states): 47 s on 16 vCPUs (AMD EPYC).", "Together these used 60 vCPU-minutes."]}}